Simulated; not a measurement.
{"fragment": "MoO(NH3)Cl2", "formula": "MoH3NOCl2", "face": "β-Mo₂N(001)", "about": "Part of a network of reactions for the thermal atomic layer deposition of Mo2N on itself. The slab was cut from the crystal at rev-vdW-DF2's lattice (a = 4.244, c = 7.987 Å), and is 10.3 Å thick, with its lowest 67% of atoms held and Mo and N outermost. In rev-vdW-DF2 it had the lowest surface energy of 12 endings with the film's own formula, of 8 low-index faces that aren't polar, each in its smallest cell. In rev-vdW-DF2's tests of this slab with Cl, CO and an adatom, a finer k-mesh than the energies' moved an energy of adsorption by up to 0.03 eV (1.3%), a wider cell (where the site was the same) by 0.01 eV (0.4%), and more held layers by 0.01 eV (0.6%), where the percentages are of those energies' mean size. In rev-vdW-DF2 3.5% of the bulk crystal's phonon modes are imaginary, down to 125i cm⁻¹, so it may distort, though this slab didn't. By that functional's static energies this ending would take up more N wherever the film is stable, so a lone fragment here binds to a face that would probably be partly covered. Vibrations are taken on a rigid slab, so by the reduced mass the stretch of a bond to one of its N, other than H's, can be a quarter or more too low. The film is taken to be this form of the crystal, though it may grow in another, or be amorphous.", "method": "Plane-wave PAW DFT. rev-vdW-DF2 made the structures and vibrations, from starts that learned potentials proposed, and r²SCAN+rVV10, optB88-vdW and RPBE are single points on those structures. optB88-vdW is close kin to rev-vdW-DF2, so their agreement shows little, and RPBE has no dispersion, so it binds large fragments too weakly. A star marks what is adsorbed. Each fragment is alone in its cell on a clean face, where a film that grows is crowded and rough. Energies are electronic, with no zero-point energy unless they say so. The slab is Mo72N36, with its lowest 72 atoms held, in a cell of 1.08 nm² by 27.5 Å, with a dipole correction. Its k-mesh is 2×2 shifted for structures and 3×3 shifted for energies, which are extrapolated from a Gaussian smearing of 0.2 eV. Each energy had a search for lower electronic states. rev-vdW-DF2's also tested for a magnet, and the other methods have spin only where it found one. Free molecules and solids were relaxed in rev-vdW-DF2 too, in cells and meshes of their own, and each method has one cutoff for them and the slab. Atoms count as bonded within 1.22 times the sum of their covalent radii plus 0.1 Å, and hollows of different stacking aren't told apart. Wavenumbers are with the slab held still, so by the reduced mass the stretch of a bond to one of its atoms is too low, by up to about half where that atom is much the lighter.", "search": "The learned potential PET-MAD relaxed 112 starts, which were made by docking it at random sites. It then tried 96 changes to the lowest. Another learned potential relaxed 144 more starts. DFT relaxed 5 of the proposed structures.", "known_errors": ["Against 9 binding energies of H, O and small molecules on Ru, Rh and Ir, derived from measurements, the mean absolute error was 0.33 eV (29% of the mean size) in rev-vdW-DF2, 0.49 (43%) in r²SCAN+rVV10, 0.33 (29%) in optB88-vdW and 0.29 (25%) in RPBE. In rev-vdW-DF2, all of them were too strong. RPBE's error is mostly that of NH₃ and two alkanes, which it binds too weakly or not at all. In rev-vdW-DF2, 7 differences between them of over 0.2 eV (0.61 on average) were 25% off, and 100% had the right sign. So rev-vdW-DF2 missed our pass mark (0.2 eV and 25%, with differences under 50% off and 85% right in sign). Trends between faces are barely tested. No measured case had a halogen, a precursor or a large ligand, or was on Mo or a compound.", "In all 26 whole reactions that were checked against tabulated enthalpies (of metal halides, carbonyls and RuO₄), all four methods put the way from the gaseous precursor to the film too far uphill, by a mean 1.6 to 1.9 eV a molecule (47% to 57% of the mean size). Their spread doesn't show this error, and how it's shared among the steps is unknown.", "A random 75 early fragments were searched again, about three times as hard and from another seed. In rev-vdW-DF2 that found a state over 0.1 eV lower (3% of a mean formation energy) in 6 of them, by at most 0.8 eV. The larger ones among them had had about 50 to 65 starts on PET-MAD, where later ones have 112."], "first_starts_that_became_something_else_on_PET-MAD": {"MoO(NH3)Cl* + Cl*": 37, "MoO(NH3)* + 2 Cl*": 1}, "formation_energy_eV": {"reaction": "Mo(solid) + 2 HCl(g) + NH3(g) + H2O(g) → MoO(NH3)Cl2* + 2 H2(g)", "rev-vdW-DF2": -5.18, "r²SCAN+rVV10": -5.62, "optB88-vdW": -5.49, "RPBE": -3.49, "range": "2.13 eV, 43% of their mean size (0.44 eV without RPBE)", "signs": "agree"}, "in_rev-vdW-DF2": {"bonded": "Mo to 4 Mo; Cl to 1 Mo (×2); O to 1 Mo", "bonds_to_the_slab_Å": {"Mo1–Mo(s)": [2.44, 2.73, 2.83, 3.03], "Cl2–Mo(s)": [2.48], "Cl3–Mo(s)": [2.45], "O8–Mo(s)": [1.96]}, "own_bonds_Å": {"Mo1–Cl2": 2.47, "Mo1–Cl3": 2.81, "Mo1–N4": 2.27, "N4–H5": 1.02, "N4–H6": 1.02, "N4–H7": 1.02, "Mo1–O8": 1.89}, "bader_charge_e": -0.99, "bader_charges_e": {"Mo1": 1.07, "Cl2": -0.6, "Cl3": -0.61, "N4": -1.04, "H5": 0.4, "H6": 0.39, "H7": 0.39, "O8": -0.98}, "work_function_eV": {"clean": 4.15, "with_it": 3.57}, "d_band_centre_of_the_bonded_atoms_when_clean_eV": -0.3, "largest_move_of_a_slab_atom_Å": 0.21, "wavenumbers_cm-1": "50 83 94 99 111 122 142 156 178 213 237 254 283 368 463 560 592 646 1140 1589 1598 3344 3456 3473", "poses_and_their_eV_above_it_on_the_structures_mesh": [["Mo to 4 Mo; Cl to 1 Mo (×2); O to 1 Mo", 0.0], ["Mo to 4 Mo; Cl to 1 Mo (×2); O to 1 Mo", 0.4]], "structure_Å": "Mo1 0.00 0.00 1.59; Cl2 -1.78 1.59 2.24; Cl3 -2.01 -1.88 2.21; N4 0.70 0.38 3.71; H5 1.46 -0.29 3.87; H6 -0.04 0.20 4.40; H7 1.05 1.33 3.86; O8 1.18 -1.46 1.77; Mo(s) -1.77 -1.66 -0.22; Mo(s) 1.16 1.23 -0.17; Mo(s) -1.75 1.29 -0.23; Mo(s) 1.19 -1.71 -0.17"}, "doubts": ["Some of these results are doubtful; see the notes after them."], "notes_on_the_results": {"doubts": ["In DFT 1 of its 5 starts didn't stay whole, and the lowest of those became MoO(NH3)Cl* + Cl*, so this minimum may be a high and short-lived one, whose energy is no guide to how strongly the face binds it."]}, "run_times": ["a search for a fragment's poses with the learned potential PET-MAD (116 atoms): 1,158 s on 16 vCPUs (AMD EPYC).", "relaxations with a learned potential, and not DFT (116 atoms): 23 s on one shared H100.", "rev-vdW-DF2 relaxation of a slab, 6 runs (108 to 116 atoms): 56 to 1,045 s each on 16 vCPUs (AMD EPYC, Intel Xeon).", "rev-vdW-DF2 single point on a slab, with a search for lower electronic states, 3 runs (108 to 116 atoms): 31 to 1,487 s each on 16 vCPUs (AMD EPYC, Intel Xeon).", "r²SCAN+rVV10 single point on a slab, with a search for lower electronic states, 2 runs (108 to 116 atoms): 227 to 245 s each on 16 vCPUs (AMD EPYC).", "optB88-vdW single point on a slab, with a search for lower electronic states, 2 runs (108 to 116 atoms): 69 to 95 s each on 16 vCPUs (AMD EPYC, Intel Xeon).", "RPBE single point on a slab, with a search for lower electronic states, 2 runs (108 to 116 atoms): 67 to 122 s each on 16 vCPUs (AMD EPYC, Intel Xeon).", "rev-vdW-DF2 force constants of an adsorbate by finite differences in the DFT code, 2 runs (116 atoms): 667 to 861 s each on 16 vCPUs (Intel Xeon)."]}